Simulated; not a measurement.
{"formula": "Cu2MgTe3", "space_group": "P2_1/m", "property": "band gap", "method": {"name": "HSE06, without phonons or spin–orbit coupling, but for the values that name the coupling", "program": "dft", "known_error": "In our tests HSE06 closed several narrow gaps, of up to 0.3 eV, and an optical one of 0.75 eV. A zero can also be false where the real crystal has a lower symmetry."}, "notes": ["The calculation keeps the crystal's symmetry, so it could miss a gap that needs orbitals or charges to order, or atoms to pair."], "values": {"band_gap_eV": 0.0, "band_gap_with_spin_orbit_eV": 0.0}, "structure": {"cell": {"a": 8.148, "b": 3.348, "c": 11.183, "beta": 103.57}, "sites": [["Cu", "2e", -0.0043, 0.25, 0.0863], ["Cu", "2e", 0.4032, 0.25, 0.4252], ["Mg", "2e", 0.7272, 0.25, 0.8012], ["Te", "2e", 0.0755, 0.25, 0.3273], ["Te", "2e", 0.2632, 0.25, 0.9827], ["Te", "2e", 0.3969, 0.25, 0.6596]], "relaxed_in": "r²SCAN+rVV10", "starting_structure": "a calculated one from the Alexandria database"}, "ground_state": {"method": "r²SCAN+rVV10", "program": "dft", "energy_above_hull_meV_per_atom": 111, "band_gap_eV": 0.0, "band_gap_with_spin_orbit_eV": 0.0, "magnetic_order": "none"}, "notes_on_the_results": {"notes": ["When HSE06 is made self-consistent with spin–orbit coupling, there is still no gap."]}, "run_times": {"this_property": ["HSE06 single point with band energies (12 atoms, 48 k-points, bands at 13 k-points): 95 s on 16 vCPUs (Intel Xeon).", "HSE06 single point (12 atoms, 48 k-points): 54 s on 16 vCPUs (Intel Xeon).", "r²SCAN+SOC single point with band energies (12 atoms, 100 k-points, with a search for the band edges over many further k-points): 22 s on 16 vCPUs (AMD EPYC).", "HSE06+SOC single point with band energies (12 atoms, 48 k-points, bands at 3 k-points): 7.6 min on 32 vCPUs (Intel Xeon).", "r²SCAN single point (12 atoms, 36 k-points): 8 s on 4 vCPUs (Intel Xeon).", "r²SCAN single point (12 atoms, 320 k-points): 20 s on 16 vCPUs (Intel Xeon).", "r²SCAN single point with band energies (12 atoms, 144 k-points, bands at 219 k-points): 24 s on 16 vCPUs (Intel Xeon).", "Together these used 5.0 vCPU-hours."]}}